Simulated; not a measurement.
{"formula": "Y2Pd4InGa3", "space_group": "P-4m2", "property": "Bader charges", "method": {"name": "r²SCAN, with Bader's analysis of the density", "program": "our DFT code", "known_error": "In our tests on over 100 crystals, our DFT code's and VASP's mean charges of an element differed by 0.01 e in the median, and by about 0.3 e at most, in perchlorates, where our DFT code's match a calculation with all the electrons."}, "notes": ["Sites are numbered by element in the order of the structure's list, and are given only where an element's atoms differ by 0.05 e or more.", "A Bader charge is not an oxidation state: in a salt it's usually smaller, and in an alloy it also counts how the atoms share the space.", "Our own script averages the atoms' charges, and gives any maximum of the density on a bond between two like atoms of a non-metal or metalloid to those atoms.", "Electrons between the atoms, as in an electride, count as an atom's unless the density has a maximum there."], "values": {"mean_charges_e": {"Y": 1.8, "Pd": -1.01, "In": 0.24, "Ga": 0.06}, "charges_of_unlike_sites_e": {"Pd1": -0.72, "Pd2": -0.72, "Pd3": -1.29, "Ga1": 0.02, "Ga2": 0.08}, "mean_basin_volumes_Å3": {"Y": 16.2, "Pd": 22.0, "In": 19.5, "Ga": 16.5}}, "structure": {"cell": {"a": 4.091, "c": 11.316}, "sites": [["Y", "2g", 0, 0.5, 0.2466], ["Pd", "1a", 0, 0, 0], ["Pd", "1b", 0.5, 0.5, 0], ["Pd", "2g", 0, 0.5, 0.6548], ["In", "1c", 0.5, 0.5, 0.5], ["Ga", "1d", 0, 0, 0.5], ["Ga", "2g", 0, 0.5, 0.871]], "relaxed_in": "r²SCAN", "starting_structure": "a calculated one from the Alexandria database"}, "ground_state": {"method": "r²SCAN", "program": "our DFT code", "energy_above_hull_meV_per_atom": 34, "magnetic_order": "none"}, "run_times": {"this_property": ["Our DFT code, r²SCAN single point with Bader charges (10 atoms, 432 k-points): 41 s on 4 vCPUs (AMD EPYC)."]}}